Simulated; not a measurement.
{"formula": "Tl2Ni(SeO3)2", "space_group": "C2/m", "property": "refractive index and optical absorption", "method": {"name": "r²SCAN+U+rVV10 by independent particles, moved to HSE06's gap, without excitons, local fields, phonons or spin–orbit coupling", "program": "dft", "known_error": "We have no test on magnets, and in our tests on 54 other crystals with direct gaps over 1.2 eV, it missed the refractive index measured below the gap by 3% on average."}, "notes": ["In a magnet one shift for all transitions is crude, and those within an ion's own shell, which colour many such crystals, are missing. Local fields would lower the index and the absorption most for light polarised perpendicular to its chains. If p, d or f levels of Tl form a band edge, spin–orbit coupling mixes them, which can brighten a weak or forbidden transition, though not one that parity forbids, and can shrink the spread between polarisations.", "The onsets share the error of HSE06's gap. In our tests on 44 magnetic insulators of 3d metals, HSE06 missed the measured gap, mostly an edge of absorption, by 0.7 eV on average, and was usually too wide.", "The remaining notes are on the crystal's structure and ground state.", "In our tests on oxides of divalent Mn or Ni, the gap in r²SCAN with a U was mostly too narrow, by up to 1.8 eV.", "r²SCAN+U+rVV10 can choose the wrong magnetic order, or give one to a crystal that really has none."], "caution": "Some of these results are doubtful; see the notes after them.", "values": {"refractive_index_at_long_wavelengths": 2.05, "electronic_permittivity": 4.19, "refractive_index_at_589_nm": 2.12, "refractive_index_at_589_nm_by_polarisation": {"at 3° from c": 2.04, "along b": 2.14, "perpendicular to the bc plane": 2.17}, "birefringence_at_long_wavelengths": 0.128, "birefringence_at_589_nm": 0.132, "abbe_number": null, "onset_of_direct_absorption_at_1_per_μm_eV": 2.86, "onset_above_band_gap_eV": 0.18, "onset_of_direct_absorption_at_10_per_μm_eV": 4.06, "direct_absorption_at_589_nm_per_μm": 0, "efficiency_of_an_ideal_solar_cell_0.5_μm_thick_by_direct_absorption_percent": 5.1}, "structure": {"cell": {"a": 11.713, "b": 5.291, "c": 7.676, "beta": 127.16}, "sites": [["Tl", "4i", 0.1859, 0, 0.7351], ["Ni", "2a", 0, 0, 0], ["Se", "4i", 0.4514, 0, 0.6867], ["O", "4i", 0.3679, 0, 0.1379], ["O", "8j", 0.1023, 0.2514, 0.236]], "relaxed_in": "r²SCAN+U+rVV10 (U = 2.4 eV on Ni)", "starting_structure": "a calculated one from the Alexandria database"}, "ground_state": {"method": "r²SCAN+U+rVV10", "program": "dft", "energy_above_hull_meV_per_atom": 119, "magnetic_order": "antiferromagnetic"}, "notes_on_the_results": {"notes": ["Those differ slightly, which adds to the error of any difference between the runs, and can by itself fail a check.", "Every transition is moved up by 0.96 eV, which makes the least direct gap 2.69 eV, as in HSE06. That is also its band gap, to within 0.02 eV. The spectrum's run in the DFT code moved the transitions up by 1.42 eV, and our own script moved them from there to HSE06's direct gap, keeping their dipoles and finding the change in ε₁ by the Kramers–Kronig relation.", "The transition across r²SCAN+U+rVV10's least direct gap is weak: its Kane energy 2|p|²/m is 0.04 eV, as a mean over polarisations. The first transition at that point whose mean Kane energy is 1 eV or more lies 2.17 eV higher.", "Some polarisation reaches 1 per μm at 2.70 eV, and at 4.00 eV all of them do, a spread of 1.30 eV. The first polarisation lies at 44° from c and the last at 52° from b, 87° apart. In between, the strongest absorption falls back to 0.77 per μm, at 3.58 eV.", "Up to 10 eV, the mean ε₂, smoothed by 0.1 eV, has a peak of 5.5 at 6.1 eV.", "The mean index rises by 0.0641 from 656 to 486 nm, for an Abbe number of 17.4, which doesn't count, since the crystal absorbs at or near those wavelengths.", "The mean indices, the absorption, its onsets and the efficiency are from n and k averaged over the three principal polarisations, whose permittivities are the eigenvalues of the complex tensor. The electronic permittivity is the mean of those eigenvalues in the static limit, and so needn't be the mean index squared.", "Sunlight (AM1.5G) offers 4.2 mA/cm² above the band gap of 2.68 eV, of which a film 500 nm thick on a mirror, with no reflection at its front, absorbs 2.4. With only the radiative loss of a perfect absorber with that gap, a film's efficiency would be 5.1%."]}, "run_times": {"this_property": ["HSE06 single point with band energies (22 atoms, 24 k-points, bands at 5 k-points, spin-polarised): 1.9 min on 16 vCPUs (Intel Xeon).", "PBEsol+U single point (22 atoms, 8 k-points, spin-polarised): 22 s on 4 vCPUs (Intel Xeon).", "HSE06 single point (22 atoms, 24 k-points, spin-polarised): 76 s on 16 vCPUs (Intel Xeon).", "HSE06 single point with band energies, with its SCF unconverged (22 atoms, 24 k-points, bands at 5 k-points, spin-polarised): 8.0 min on 16 vCPUs (Intel Xeon).", "HSE06 single point with band energies, 2 runs (22 atoms, 24 k-points, bands at 5 k-points, spin-polarised): 13 to 63 min each on 16 vCPUs (Intel Xeon).", "PBEsol+U single point (22 atoms, 8 k-points, spin-polarised): 54 s on 4 vCPUs (Intel Xeon).", "PBEsol+U single point, 3 runs (22 atoms, 8 k-points, spin-polarised): 10 to 11 s each on 16 vCPUs (Intel Xeon), summing to 31 s.", "PBEsol+U search for the lowest filling of the orbitals (22 atoms, 8 k-points, spin-polarised, light settings): 9.4 min on 4 vCPUs (Intel Xeon).", "r²SCAN+U+rVV10 single point with independent-particle optics (22 atoms, 120 k-points, 60-point k-mesh for the optics, 198 bands, k·p interpolation between the k-points, spin-polarised): 2.9 min on 16 vCPUs (Intel Xeon).", "r²SCAN+U+rVV10 single point with independent-particle optics (22 atoms, 120 k-points, 1 k-point for the optics, 44 empty bands, spin-polarised): 2.2 min on 16 vCPUs (Intel Xeon).", "Together these used 25 vCPU-hours.", "Of these, the runs added for a hybrid functional (methods run: HSE06, PBEsol+U) used 24 vCPU-hours.", "Of these, the runs added for an absorption spectrum (methods run: r²SCAN+U+rVV10) used 83 vCPU-minutes.", "A calculation may also rest on runs that weren't added for it."]}}